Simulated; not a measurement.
{"formula": "CdSe", "space_group": "P6_3mc", "property": "the optical frequencies, with the atoms that move in each", "method": {"name": "lattice dynamics at Γ, starting from the crystal as relaxed in optB88-vdW", "program": "VASP 6.6.1", "run_in": "optB88-vdW", "as_run": ["VASP calculated the vibrations at Γ from displacements in optB88-vdW, for the relaxed crystal."], "in_general": "The harmonic frequencies at the zone centre of the primitive cell are calculated in the ground state's own method and magnetic order, for a metal or an insulator. They leave out the longitudinal shift, anharmonicity and the rest of the zone, so they can't show that a crystal is stable. Against 15 or more crystals' measurements, r²SCAN's and HSE06's highest frequency was typically 2 or 3% off, more if soft. Our DFT code gives the force constants, or VASP the forces on displaced atoms, from which our own scripts take them. The scripts impose the crystal's symmetry and the acoustic sum rule, and find the modes."}, "notes": ["VASP calculated the vibrations at Γ from displacements in optB88-vdW, for the relaxed crystal."], "structure": {"cell": {"a": 4.363, "c": 7.136}, "sites": [["Cd", "2b", "1/3", "2/3", 0], ["Se", "2b", "1/3", "2/3", 0.375]], "relaxed_in": "optB88-vdW", "starting_structure": "a measured one from the Crystallography Open Database"}, "values": {"lowest_optical_vibration_at_Γ_in_cm⁻¹": 30, "highest_vibration_at_Γ_without_the_longitudinal_shift_in_cm⁻¹": 178}, "notes_on_the_results": {"notes": ["Optical vibrations at Γ in cm⁻¹, each with the element that has the largest share of its kinetic energy: 30 (×2, 65% Cd), 118 (85% Cd), 158 (59% Se), 162 (×2, 59% Se), 165 (×2, 65% Se), 178 (85% Se). In a polar crystal these are the transverse frequencies.", "Each element's frequency in cm⁻¹, if one of its atoms moved in every primitive cell, all in step, with the other atoms held, as a root mean square over sites and directions: Cd 107 and Se 136. The root mean square of all the frequencies at Γ, with the three acoustic ones as zero, is 122 cm⁻¹."]}, "run_times": {"this_calculation": ["VASP, optB88-vdW forces in one displaced cell for Γ phonons, 8 runs (4 atoms): from 63 s (486 k-points) to 3.2 min (1,764 k-points) on 16 vCPUs, summing to 17 min."]}}